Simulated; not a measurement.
{"formula": "CsHgTe", "space_group": "Immm", "property": "effective masses", "method": {"name": "r²SCAN+rVV10 without spin–orbit coupling or phonons, as the bare bands' conductivity masses, averaged over each edge's carriers at 300 K", "program": "The DFT code and BoltzTraP2 26.3.1", "known_error": "In our tests against HSE06 with spin–orbit coupling, r²SCAN's mean masses were 8% off for the electrons of 12 semiconductors and 13% off for the holes of nine, which were mostly too light."}, "notes": ["A carrier's mass is the harmonic mean over directions.", "The distance to the next band is the least at one k-point, among the states within 0.1 eV of the edge.", "Spin–orbit coupling on its heavy atoms can change the masses markedly.", "Coordinates of k are in the reciprocal axes of the conventional cell.", "The remaining notes are on the crystal's structure and ground state.", "Without spin–orbit coupling, a narrow gap in r²SCAN+rVV10 of a compound of Sb, Te, Hg or Tl can be too wide as well as too narrow."], "structure": {"cell": {"a": 4.674, "b": 9.741, "c": 10.523}, "sites": [["Cs", "4g", 0, 0.2195, 0], ["Hg", "4i", 0, 0, 0.3702], ["Te", "4j", 0.5, 0, 0.2147]], "relaxed_in": "r²SCAN+rVV10", "starting_structure": "a calculated one from the Open Quantum Materials Database"}, "values": {"electron_mass_mₑ": 0.27, "electron_masses_by_direction_mₑ": {"along a": 0.17, "along c": 0.2, "along b": 24}, "electron_density_of_states_mass_mₑ": 1.0, "effective_density_of_conduction_states_at_300_K_per_cm3": 2.5e+19, "conduction_bottom_at": "near k = (0, 0.03, 0.53)", "distance_to_the_next_conduction_band_eV": 0.88, "hole_mass_mₑ": 0.38, "hole_masses_by_direction_mₑ": {"along c": 0.15, "along a": 0.92, "along b": 13}, "hole_density_of_states_mass_mₑ": 1.6, "effective_density_of_valence_states_at_300_K_per_cm3": 4.9e+19, "valence_top_at": "near k = (0, 0.03, 0.53)", "distance_to_the_next_valence_band_eV": 0.92}, "ground_state": {"method": "r²SCAN+rVV10", "program": "dft", "energy_above_hull_meV_per_atom": 20, "magnetic_order": "none"}, "run_times": {"this_property": ["r²SCAN+rVV10 single point with band energies, 2 runs (6 atoms, 135 k-points): 14 s (bands at 2 k-points) and 22 s (bands at 54 k-points) on 4 vCPUs (Intel Xeon).", "r²SCAN+rVV10 single point with band energies, 5 runs (6 atoms, 135 k-points): from 8 s (bands at 132 k-points) to 16 s (bands at 320 k-points) on 16 vCPUs, summing to 65 s.", "BoltzTraP2, band interpolation and Boltzmann transport (6 atoms, 2 bands, 661 irreducible k-points): 39 s on 4 vCPUs (AMD EPYC).", "Together these used 22 vCPU-minutes."]}}